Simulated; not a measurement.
{"fragment": "AlCp", "formula": "AlC5H5", "abbreviations": {"Cp": "cyclopentadienyl, C5H5"}, "face": "θ-CuAl₂(001)", "about": "Part of a network of reactions for the thermal atomic layer deposition of CuAl2 on itself. The slab was cut from the crystal at rev-vdW-DF2's lattice (a = 6.044, c = 4.870 Å), and is 7.1 Å thick, with its lowest 55% of atoms held and Al outermost. In rev-vdW-DF2 it had the lowest surface energy of 29 endings of 9 low-index faces that aren't polar, each in its smallest cell, at chemical potentials midway between those of the film's equilibria with its two neighbouring solids. In rev-vdW-DF2's tests of this slab with Cl, CO and an adatom, a finer k-mesh than the energies' moved an energy of adsorption by up to 0.07 eV (5.8%), a wider cell (where the site was the same) by 0.02 eV (1.8%), and more held layers by 0.10 eV (8.0%), where the percentages are of those energies' mean size. The film is taken to be this form of the crystal, though it may grow in another, or be amorphous.", "method": "Plane-wave PAW DFT. rev-vdW-DF2 made the structures and vibrations, from starts that learned potentials proposed, and r²SCAN+rVV10, optB88-vdW and RPBE are single points on those structures. optB88-vdW is close kin to rev-vdW-DF2, so their agreement shows little, and RPBE has no dispersion, so it binds large fragments too weakly. A star marks what is adsorbed. Each fragment is alone in its cell on a clean face, where a film that grows is crowded and rough. Energies are electronic, with no zero-point energy unless they say so. The slab is Al64Cu24, with its lowest 48 atoms held, in a cell of 1.46 nm² by 25 Å, with a dipole correction. Its k-mesh is 3×3 for structures and 3×3 for energies, which are extrapolated from a Gaussian smearing of 0.2 eV. Each energy had a search for lower electronic states. rev-vdW-DF2's also tested for a magnet, and the other methods have spin only where it found one. Free molecules and solids were relaxed in rev-vdW-DF2 too, in cells and meshes of their own, and each method has one cutoff for them and the slab. Atoms count as bonded within 1.22 times the sum of their covalent radii plus 0.1 Å, and hollows of different stacking aren't told apart. Wavenumbers are with the slab held still, so by the reduced mass the stretch of a bond to one of its atoms is too low, by up to about half where that atom is much the lighter.", "search": "The learned potential PET-MAD relaxed 112 starts, which were made by docking it at random sites. It then tried 96 changes to the lowest. Another learned potential relaxed 144 more starts. DFT relaxed 5 of the proposed structures.", "known_errors": ["Against 9 binding energies of H, O and small molecules on Ru, Rh and Ir, derived from measurements, the mean absolute error was 0.33 eV (29% of the mean size) in rev-vdW-DF2, 0.49 (43%) in r²SCAN+rVV10, 0.33 (29%) in optB88-vdW and 0.29 (25%) in RPBE. In rev-vdW-DF2, all of them were too strong. RPBE's error is mostly that of NH₃ and two alkanes, which it binds too weakly or not at all. In rev-vdW-DF2, 7 differences between them of over 0.2 eV (0.61 on average) were 25% off, and 100% had the right sign. So rev-vdW-DF2 missed our pass mark (0.2 eV and 25%, with differences under 50% off and 85% right in sign). Trends between faces are barely tested. No measured case had a halogen, a precursor or a large ligand, or was on Mo or a compound.", "In all 26 whole reactions that were checked against tabulated enthalpies (of metal halides, carbonyls and RuO₄), all four methods put the way from the gaseous precursor to the film too far uphill, by a mean 1.6 to 1.9 eV a molecule (47% to 57% of the mean size). Their spread doesn't show this error, and how it's shared among the steps is unknown.", "A random 75 early fragments were searched again, about three times as hard and from another seed. In rev-vdW-DF2 that found a state over 0.1 eV lower (3% of a mean formation energy) in 6 of them, by at most 0.8 eV. The larger ones among them had had about 50 to 65 starts on PET-MAD, where later ones have 112."], "adsorption_energy_eV": {"reaction": "AlCp(g) → Al(Cp)*", "rev-vdW-DF2": -1.29, "r²SCAN+rVV10": -1.55, "optB88-vdW": -1.28, "RPBE": -0.85, "range": "0.70 eV, 56% of their mean size (0.27 eV without RPBE)", "signs": "agree"}, "formation_energy_eV": {"reaction": "Al(solid) + 5 CH4(g) → Al(Cp)* + 7.5 H2(g)", "rev-vdW-DF2": 5.43, "r²SCAN+rVV10": 6.19, "optB88-vdW": 5.3, "RPBE": 6.37, "range": "1.07 eV, 18% of their mean size (0.89 eV without RPBE)", "signs": "agree"}, "desorption": {"about": "Whole, by detailed balance with an ideal gas, assuming that every collision sticks with no barrier, on 15 sites a nm². It may react sooner. The adsorbate's atoms vibrate harmonically on a rigid slab, with imaginary modes and those under 50 cm⁻¹ raised to that, which understates the entropy of what is loosely bound.", "°C": [200, 300, 400], "rev-vdW-DF2_zero_point_change_on_adsorbing_eV": 0.03, "free_energy_of_adsorption_at_10_Pa_eV": {"rev-vdW-DF2": [-0.1, 0.14, 0.37], "r²SCAN+rVV10": [-0.36, -0.12, 0.11], "optB88-vdW": [-0.09, 0.15, 0.38], "RPBE": [0.34, 0.58, 0.81]}, "log10_rate_constant_per_s": {"rev-vdW-DF2": [2.9, 5.1, 6.6], "r²SCAN+rVV10": [0.1, 2.8, 4.7], "optB88-vdW": [3.0, 5.2, 6.7], "RPBE": [7.6, 9.0, 9.9], "range": [7.5, 6.2, 5.2], "range_without_RPBE": [2.9, 2.4, 2.0]}}, "in_rev-vdW-DF2": {"bonded": "Al to 3 Al", "bonds_to_the_slab_Å": {"Al1–Al(s)": [2.6, 2.81, 2.81]}, "own_bonds_Å": {"Al1–C2": 2.33, "Al1–C4": 2.32, "C2–C4": 1.42, "Al1–C6": 2.27, "C4–C6": 1.43, "Al1–C8": 2.26, "C6–C8": 1.42, "Al1–C10": 2.28, "C2–C10": 1.42, "C8–C10": 1.43}, "bader_charge_e": 0.01, "bader_charges_e": {"Al1": 0.77, "C2": -0.18, "C4": -0.19, "C6": -0.23, "C8": -0.22, "C10": -0.22}, "work_function_eV": {"clean": 4.06, "with_it": 3.72}, "largest_move_of_a_slab_atom_Å": 0.2, "wavenumbers_cm-1": "25 35 41 83 100 137 215 221 401 581 584 780 785 807 836 838 876 877 1001 1004 1051 1052 1115 1246 1339 1341 1415 1421 3127 3131 3142 3143 3154", "poses_and_their_eV_above_it_on_the_structures_mesh": [["Al to 3 Al", 0.0], ["Al to 4 Al and 1 Cu; C to 1 Al (×3)", 0.19], ["Al to 4 Al and 1 Cu; C to 1 Al (×2)", 0.22], ["Al to 4 Al and 1 Cu; C to 1 Al (×2)", 0.32]], "structure_Å": "Al1 0.00 0.00 2.10; C2 -0.99 -0.09 4.21; H3 -2.01 -0.44 4.33; C4 0.18 -0.90 4.24; H5 0.20 -1.98 4.39; C6 1.30 -0.07 3.96; H7 2.34 -0.40 3.90; C8 0.83 1.26 3.79; H9 1.44 2.13 3.54; C10 -0.59 1.24 3.93; H11 -1.25 2.10 3.82; Al(s) 1.88 -0.11 0.02; Al(s) -1.25 -1.26 0.19; Al(s) -0.07 1.86 -0.01"}, "run_times": ["a search for a fragment's poses with the learned potential PET-MAD (99 atoms): 505 s on 16 vCPUs (AMD EPYC).", "relaxations with a learned potential, and not DFT (99 atoms): 22 s on one shared H100.", "rev-vdW-DF2 relaxation of a slab, 6 runs (88 to 99 atoms): 45 to 809 s each on 16 vCPUs (AMD EPYC, Intel Xeon).", "rev-vdW-DF2 single point on a slab, with a search for lower electronic states, 3 runs (88 to 99 atoms): 29 to 257 s each on 16 vCPUs (AMD EPYC).", "r²SCAN+rVV10 single point on a slab, with a search for lower electronic states, 2 runs (88 to 99 atoms): 112 to 174 s each on 16 vCPUs (AMD EPYC).", "optB88-vdW single point on a slab, with a search for lower electronic states, 2 runs (88 to 99 atoms): 32 to 48 s each on 16 vCPUs (AMD EPYC).", "RPBE single point on a slab, with a search for lower electronic states, 2 runs (88 to 99 atoms): 34 to 126 s each on 16 vCPUs (AMD EPYC, Intel Xeon).", "rev-vdW-DF2 force constants of an adsorbate by finite differences in the DFT code, 2 runs (99 atoms): 1,190 to 2,123 s each on 16 vCPUs (Intel Xeon)."]}